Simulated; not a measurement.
{"formula": "SrWON2", "space_group": "Pca2_1", "property": "electronic permittivity and Born charges", "method": {"name": "HSE06 perturbation theory, with the ions held, on the structure from r²SCAN", "program": "dft", "known_error": "In our tests of HSE06 on 19 crystals without moments, the electronic permittivity was typically 2% from the measured one, and at worst 35% too low."}, "notes": ["The indices and the reflectance, at normal incidence, hold well below the gap and above the vibrations, and the polarisability is by Clausius and Mossotti's relation. A single permittivity is a mean over directions, and the single index and the reflectance follow from the mean electronic permittivity. The principal indices are listed lowest first, and the birefringence is their spread.", "Tensors have x along a and y in the plane of a and b, and a Born tensor is that of the atom at its site's listed position, with a row for each direction of the field. An element's sites are numbered in the structure's order.", "The structure's stability wasn't tested in HSE06.", "The values leave out spin–orbit coupling.", "The remaining notes are on the crystal's structure and ground state.", "The gap in r²SCAN is typically 20 to 30% too narrow, by our tests."], "caution": "Some of these results are doubtful; see the notes after them.", "values": {"electronic_permittivity": 6.94, "refractive_index": 2.63, "principal_refractive_indices": [2.515, 2.598, 2.784], "birefringence": 0.269, "reflectance_below_the_gap": 0.202, "electronic_polarisability_Å3_per_formula_unit": 10.3, "electronic_permittivity_tensor": [[7.75, 0, 0], [0, 6.75, 0], [0, 0, 6.32]], "born_charges_e": [{"site": "Sr", "mean": 2.57, "tensor": [[2.49, -0.08, 0.24], [-0.02, 2.54, 0.06], [-0.04, -0.14, 2.68]]}, {"site": "W", "mean": 7.34, "tensor": [[7.8, -0.94, -0.26], [0.19, 7.94, -0.87], [-0.93, -0.22, 6.28]]}, {"site": "O", "mean": -3.2, "tensor": [[-3.05, 1.44, -0.14], [2.22, -4.64, -0.28], [0.14, -0.32, -1.91]]}, {"site": "N1", "mean": -3.61, "tensor": [[-5.23, -2.87, -0.12], [-2.18, -3.79, -0.18], [-0.51, -0.42, -1.81]]}, {"site": "N2", "mean": -3.1, "tensor": [[-2.0, 0.1, 0.29], [-0.03, -2.05, 0.82], [0.27, 0.16, -5.24]]}]}, "structure": {"cell": {"a": 5.558, "b": 5.577, "c": 8.393}, "sites": [["Sr", "4a", 0.2424, 0.2456, 0], ["W", "4a", 0.2363, 0.7381, 0.2396], ["O", "4a", 0.0441, 0.032, 0.2762], ["N", "4a", 0.0088, 0.4811, 0.7685], ["N", "4a", 0.2477, 0.7599, 0.0267]], "relaxed_in": "r²SCAN", "starting_structure": "a calculated one from the Open Quantum Materials Database"}, "ground_state": {"method": "r²SCAN", "program": "dft", "energy_above_hull_meV_per_atom": 6, "magnetic_order": "none"}, "notes_on_the_results": {"notes": ["Where the gap without exact exchange is narrow or closed, as it is here, HSE06's electronic permittivity can be far off.", "The remaining notes are on the crystal's structure and ground state.", "The crystal lies 6 meV per atom above another structure of this formula, one from OQMD in space group P1."]}, "run_times": {"this_property": ["HSE06 single point (20 atoms, 36 k-points): 16 s on 16 vCPUs (AMD EPYC).", "HSE06 DFPT permittivity and Born charges with their ground state (20 atoms, 36 k-points, further k-points of its own for the field's response): 1.8 min on 32 vCPUs (AMD EPYC).", "Together these used 62 vCPU-minutes."]}}